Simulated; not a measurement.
{"property": "how strain changes a point defect's energies", "host": "WC-type TaN", "formula": "TaN", "defect": "Sb on a site of Ta", "symbol": "Sb_Ta", "method": "Plane-wave PAW DFT, in a supercell of 96 sites with 5×5×4 k-points, Methfessel–Paxton smearing of 0.2 eV and the defect's own symmetry, at 0 K and without vibrations, dispersion or spin–orbit coupling. It started on that site and was rattled and relaxed, and no other site was searched. PBEsol relaxed the atoms to 0.005 eV/Å without strain, and to 0.01 at each strain of the series. r²SCAN and RPBE each moved the atoms again, without strain. Each method has its own lattice and elastic constants, and its cutoff's middle is 510 eV in PBEsol, 570 eV in r²SCAN and 510 eV in RPBE. Each relaxed cell was searched for lower electronic states of that symmetry. A strained one starts from the unstrained structure and magnetic order, so another form may come lower under strain. Dipoles come from the stress less the perfect supercell's, averaged over the defect's own symmetry.", "known_error": "On about 4×4×4 k-points the main method (PBEsol, or RPBE in Fe, Co and Ni) missed 63 measured volumes of solutes and vacancies in elemental metals by just over 25% of their mean size on average, with every clear sign right, which narrowly fails a mark that was set beforehand. It was worst in iron and for both vacancies that were checked, whose contractions came out about twice the measured ones. No compound was checked. The series' departures from straight lines depend on the k-mesh, and are unsure.", "definitions": "Strain and stress are positive in tension. The conventional cell's a lies along x and its b in the plane of x and y, and tensors are listed as xx, yy, zz, yz, xz and xy. The elastic dipole is minus the formation energy's slope in the strain, with the atoms' chemical potentials fixed. The relaxation volume is that energy's slope in the pressure, where 1 Å³ is 6.24 meV/GPa. It's the crystal's change of volume at a fixed number of sites. An atom's listed neighbours are only its nearest, and may leave out bonds that are over about a tenth longer. Under biaxial strain the crystal is a film on the named plane with a free face, and under uniaxial stress a bar along the named direction with free sides, both by linear elasticity.", "notes": ["In this host the slopes under biaxial strain or uniaxial stress may depend on the k-mesh. In three of eight repeats on a finer k-mesh in non-cubic metals, a single defect's slope under biaxial strain or uniaxial stress moved by 12 to 17%, while its volume held.", "In PBEsol the program doubted the state or energy of the defect (carriers_across_gap)."], "host_crystal": {"space_group": "P-6m2", "a_b_c_Å": {"PBEsol": [2.924, 2.924, 2.871], "r²SCAN": [2.936, 2.936, 2.885], "RPBE": [2.964, 2.964, 2.913]}, "volume_per_atom_Å3": {"PBEsol": 10.63, "r²SCAN": 10.77, "RPBE": 11.08}, "bulk_modulus_GPa": {"PBEsol": 359, "r²SCAN": 356, "RPBE": 319}, "elastic_constants_in_PBEsol_GPa": {"C11": 666, "C12": 216, "C13": 156, "C33": 852, "C44": 254, "C66": 225}}, "structure_in_PBEsol": {"point_group_within_0.04_Å": "-6m2", "in_words": "One Sb has 6 N at 2.37 Å, and lies on a site of Ta, which in the perfect crystal has 6 neighbours at a mean 2.22 Å.", "nearest_atoms_Å": ["Sb 0.00 0.00 0.00", "N 0.00 1.78 -1.56", "N 1.54 -0.89 -1.56", "N -1.54 -0.89 -1.56", "N 0.00 1.78 1.56", "N 1.54 -0.89 1.56", "N -1.54 -0.89 1.56"]}, "Bader_charges_and_volumes_in_PBEsol": "Sb +0.85 e and 14.7 Å³; the perfect host's N -1.57 e and 9.6 Å³; the perfect host's Ta +1.57 e and 11.6 Å³", "elastic_dipole_eV": {"PBEsol": [7.6, 7.6, 17.5, 0.0, 0.0, 0.0], "r²SCAN": [7.0, 7.0, 18.7, 0.0, 0.0, 0.0], "RPBE": [7.8, 7.8, 17.7, 0.0, 0.0, 0.0]}, "relaxation_volume_Å3": {"PBEsol": 4.7, "r²SCAN": 4.7, "RPBE": 5.4}, "slopes_of_the_formation_energy": {"meV_per_%_of_biaxial_strain": {"(0 0 1)": {"PBEsol": -88, "r²SCAN": -75, "RPBE": -96}}, "meV_per_%_of_strain_under_uniaxial_stress": {"[1 0 0]": {"PBEsol": -31, "r²SCAN": -27, "RPBE": -34}}}, "agreement_of_the_methods": "Each of the defect's volumes and slopes has 3 methods. Of the 3 that aren't close to zero, they agree on every sign, and their range is a median 22% of the largest size.", "series_in_PBEsol": {"hydrostatic_pressure": {"volume_change_%": [-1.5, 0.0, 1.5], "pressure_GPa": [5.57, 0.0, -5.19], "defect": {"change_in_formation_energy_meV": [155, 0, -159], "mean_distance_from_Sb_to_its_6_nearest_N_Å": [2.352, 2.369, 2.387]}}, "biaxial_strain_on_(0 0 1)": {"strain_%": [-2.0, -1.0, 0.0, 1.0, 2.0], "stress_GPa": [-17.87, -8.59, 0.0, 7.93, 15.24], "volume_change_per_unit_strain": 1.63, "defect": {"change_in_formation_energy_meV": [141, 79, 0, -97, -214], "mean_distance_from_Sb_to_its_6_nearest_N_Å": [2.339, 2.354, 2.369, 2.386, 2.403]}}, "uniaxial_stress_along_[1 0 0]": {"strain_%": [-1.0, 0.0, 1.0], "stress_GPa": [-6.01, 0.0, 5.63], "volume_change_per_unit_strain": 0.58, "defect": {"change_in_formation_energy_meV": [29, 0, -33], "mean_distance_from_Sb_to_its_6_nearest_N_Å": [2.364, 2.369, 2.375]}}}, "run_times": ["PBEsol relaxation, in the DFT code (96 atoms): 99 s on 32 vCPUs (Intel Xeon).", "PBEsol relaxation and search for lower states of the perfect supercell, in the DFT code (96 atoms): 102 s on 32 vCPUs (AMD EPYC).", "PBEsol relaxation and search for lower states, in the DFT code (96 atoms): 347 s on 32 vCPUs (AMD EPYC).", "PBEsol relaxations and searches for lower states under strain of the perfect supercell, in the DFT code, 3 runs (96 atoms): 244 to 500 s each on 32 vCPUs (AMD EPYC).", "PBEsol relaxations and searches for lower states under strain, in the DFT code, 3 runs (96 atoms): 704 to 2,556 s each on 32 vCPUs (AMD EPYC, Intel Xeon).", "r²SCAN relaxation and search for lower states of the perfect supercell, in the DFT code (96 atoms): 177 s on 32 vCPUs (AMD EPYC).", "r²SCAN relaxation and search for lower states, in the DFT code (96 atoms): 688 s on 32 vCPUs (AMD EPYC).", "RPBE relaxation and search for lower states of the perfect supercell, in the DFT code (96 atoms): 99 s on 32 vCPUs (AMD EPYC).", "RPBE relaxation and search for lower states, in the DFT code (96 atoms): 639 s on 32 vCPUs (Intel Xeon)."]}